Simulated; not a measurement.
{"material": "amorphous SiO₂/largely crystalline HfO₂ with an oxide layer of 50% Ba and 50% Th", "family": "dipole layers between amorphous silica and largely crystalline hafnia", "design": {"dopant": "Ba", "codopant": "Th", "share": 50}, "added_cations_1e14_per_cm2": {"Ba": 3.63, "Th": 3.63}, "method": "Learned potentials made this structure. NEP89 quenched the two films, and PET-MAD relaxed them, and then, with every mass set to 25 u, melted the middle of the stack at 5000 K, held it at 3200 K for 4.5 ps, cooled it to 1400 K in 9 ps and then to 100 K, and relaxed it. r²SCAN at 500 eV (PAW, Γ point, dipole correction) then relaxed it for up to 12 steps, towards 0.12 eV/Å. Atoms tagged 0 stayed where the potentials put them, and those tagged 2 moved as one body. The undoped stacks' and crystalline oxides' values were calculated beforehand in the DFT code, with the same PAW files. A threshold shift is the vacuum step of a blank, which is the same stack with a layer of HfO₂, less this stack's.", "check_against_measurements": "This method missed its check: for six elements, differences between mean shifts were 0.32 V off, where 0.25 was allowed and predicting no change gives 0.44. That supports a large change's direction, and not its size. The other quantities are unchecked. No measured shift was compared for Ba. No measured shift was compared for Th.", "limits": "There is no silicon channel, gate metal or fixed charge, and the layer was put at the interface by hand. The potentials have no explicit long-range electrostatics. PET-MAD's energies favour large dipoles more than r²SCAN's do, so it probably exaggerates differences between layers. The slab's free faces can set its gap. The melt's height is fixed by an assumed volume for each oxide, which the added thickness mostly repeats.", "note": "This is one small glass. Its step scatters from glass to glass by 0.6 to 1.2 V, depending on the layer, so only the mean of many is a prediction. A state's shares are as the DFT code divides it among the atoms, and another division would give other shares.", "zero_of_the_shifts": "The blank only adds HfO₂ to HfO₂, which should shift nothing, yet its vacuum step lies 0.26 ± 0.05 V from that of the stack with no layer, for an unknown cause. So the zero of these shifts is unsure by about that much, and those from the blank were mostly more negative than the measured ones.", "threshold_shift_of_all_cells_V": {"mean": -1.018, "standard_error": 0.074, "cells": 128, "mean_from_the_stack_with_no_layer": -0.753}, "r2SCAN": {"vacuum_step_hafnia_less_silica_eV": -0.554, "slab_gap_eV": 3.901, "highest_filled_state_shares": {"O": 0.94, "Si": 0.0, "Hf": 0.05, "Ba": 0.01, "Th": 0.01}, "lowest_empty_state_shares": {"O": 0.4, "Si": 0.0, "Hf": 0.6, "Ba": 0.0, "Th": 0.0}, "threshold_shift_V": -0.414, "largest_force_left_eV_per_angstrom": 1.454, "dopants": {"Ba": {"effective_coordination_number": 5.82, "oxygen_bond_angstrom": 2.741, "share_of_its_oxygens_on_Si": 0.57, "share_of_its_oxygens_on_Hf": 0.48}, "Th": {"effective_coordination_number": 5.68, "oxygen_bond_angstrom": 2.356, "share_of_its_oxygens_on_Si": 0.55, "share_of_its_oxygens_on_Hf": 0.45}}, "Si_O_Si_bridges": 40, "oxygens_on_one_Si": 15, "O_O_bonds": 0}, "structure_from_the_learned_potentials": {"cell_angstrom": [10.5, 10.5, 30.0], "elements": "O O O Si O O Si O O Si Si Si O O Si Si O Si O Si O Si Si Si O O Si O Si O O O Si Si O O Si O O Si O O Si O O O O O O O O O O Si O Si Si O O Si O O O O O O O O Si O O O O Hf Hf O O O O O O O O Hf Hf O O Hf O O O Hf O O O O Hf Hf O O O O Hf O Hf O O O Hf O Hf Hf O O O O O Hf Hf Hf O O O Hf Hf O O Hf O Hf O O O Hf O Hf O O O O Hf O Hf O O O Ba O O Th O O Ba Th Th O Ba Th O O O Ba O O", "tags": "01101111001111000100001000001101110101111011110100001100111001111000101021211221222121121211111111222211122221221211122112212211122222112112221111111111111111111111", "positions_angstrom": [[9.99, 1.163, 5.57], [0.507, 0.233, 16.746], [1.865, 0.466, 11.817], [6.334, 0.602, 7.36], [10.311, 8.382, 9.56], [7.035, 6.725, 15.036], [7.245, 2.728, 11.538], [10.072, 9.51, 12.208], [8.33, 4.993, 8.063], [7.31, 4.896, 9.327], [0.395, 1.599, 9.345], [4.502, 8.608, 10.144], [8.075, 9.012, 10.608], [0.421, 2.649, 10.533], [10.016, 8.405, 7.951], [2.273, 7.023, 7.18], [2.165, 5.665, 6.282], [7.792, 7.327, 11.371], [5.89, 4.426, 8.646], [10.462, 2.546, 6.359], [2.137, 4.033, 8.352], [7.879, 7.685, 6.137], [5.923, 5.485, 14.82], [8.198, 4.75, 6.446], [9.816, 9.944, 7.45], [5.176, 10.099, 6.808], [4.969, 8.501, 7.03], [7.59, 0.715, 6.342], [0.012, 1.04, 15.462], [7.315, 6.32, 10.189], [8.616, 7.689, 7.574], [5.676, 3.112, 11.78], [1.817, 4.702, 12.421], [9.763, 9.449, 10.651], [2.608, 6.528, 8.705], [7.744, 3.701, 10.319], [9.007, 10.452, 6.125], [2.131, 5.851, 13.482], [1.625, 5.257, 10.864], [6.951, 10.295, 10.3], [3.861, 1.706, 10.593], [3.49, 7.952, 6.586], [5.141, 7.298, 12.79], [8.992, 7.007, 12.335], [9.84, 0.446, 10.017], [3.081, 3.565, 12.429], [8.546, 9.016, 5.373], [8.323, 2.804, 12.709], [6.987, 0.029, 8.725], [0.841, 7.789, 7.229], [8.214, 6.169, 5.603], [1.482, 3.083, 5.999], [4.365, 7.444, 11.302], [4.14, 3.188, 11.243], [6.249, 7.796, 6.292], [5.566, 3.624, 7.247], [2.554, 5.081, 9.544], [6.65, 7.864, 12.394], [1.817, 0.862, 9.148], [2.477, 4.132, 6.767], [10.492, 2.224, 7.942], [1.18, 1.41, 14.412], [5.589, 9.648, 10.764], [3.18, 9.506, 10.118], [4.724, 5.845, 15.869], [5.664, 2.043, 7.56], [4.088, 3.887, 6.619], [4.992, 8.235, 8.619], [2.714, 0.54, 10.472], [6.736, 4.058, 6.199], [3.906, 4.401, 10.169], [9.41, 3.754, 6.016], [3.473, 0.52, 22.613], [10.443, 0.457, 20.892], [2.061, 5.776, 23.098], [1.687, 5.665, 20.895], [1.612, 7.637, 19.025], [8.682, 2.278, 24.577], [8.684, 9.274, 24.579], [7.032, 5.767, 20.942], [0.946, 0.527, 22.813], [6.197, 4.028, 22.813], [0.624, 9.277, 24.625], [8.308, 5.494, 18.656], [9.977, 0.526, 24.205], [2.053, 5.648, 17.462], [7.556, 9.055, 16.438], [2.062, 9.276, 23.098], [1.244, 9.3, 21.071], [8.682, 5.778, 24.58], [6.39, 10.406, 18.866], [0.174, 3.996, 20.741], [0.925, 0.824, 19.184], [3.752, 0.681, 19.68], [8.703, 0.763, 18.101], [6.231, 2.301, 20.827], [5.846, 7.381, 20.313], [10.106, 2.135, 18.107], [8.725, 7.521, 22.62], [3.432, 9.274, 24.571], [8.725, 0.522, 22.622], [0.623, 2.277, 24.626], [0.593, 7.043, 17.104], [6.263, 9.177, 21.115], [2.932, 6.028, 19.286], [6.198, 0.529, 22.812], [3.472, 4.024, 22.615], [0.944, 4.026, 22.81], [4.725, 7.526, 24.2], [9.702, 5.775, 20.132], [7.313, 9.277, 23.105], [2.06, 2.277, 23.097], [7.109, 7.446, 18.719], [5.871, 2.277, 24.626], [1.978, 8.325, 16.352], [8.727, 3.552, 18.416], [3.842, 3.958, 19.355], [4.725, 0.525, 24.198], [9.977, 4.026, 24.204], [2.646, 2.372, 19.275], [1.7, 2.414, 21.11], [0.947, 7.526, 22.812], [6.198, 7.528, 22.814], [5.605, 4.254, 20.473], [4.725, 4.026, 24.199], [5.872, 5.776, 24.627], [9.452, 5.752, 17.069], [8.138, 9.403, 18.384], [6.409, 4.603, 18.713], [7.312, 2.278, 23.104], [3.43, 2.274, 24.568], [3.432, 5.778, 24.57], [0.625, 5.775, 24.624], [9.977, 7.526, 24.204], [4.493, 5.944, 20.731], [0.082, 7.78, 20.332], [3.474, 7.522, 22.613], [2.746, 1.878, 17.362], [9.233, 9.431, 20.34], [8.722, 4.025, 22.622], [7.312, 5.777, 23.106], [5.872, 9.279, 24.626], [5.512, 0.453, 20.526], [4.375, 7.532, 18.781], [4.582, 8.186, 13.992], [10.192, 7.541, 15.175], [2.712, 3.932, 15.543], [6.56, 4.059, 15.128], [9.797, 8.059, 18.38], [5.367, 7.945, 16.575], [4.391, 9.807, 16.679], [9.639, 2.279, 20.556], [6.654, 2.33, 17.278], [8.547, 8.563, 14.393], [10.482, 1.648, 12.481], [9.958, 2.48, 16.082], [1.949, 8.417, 13.634], [2.47, 9.996, 17.73], [9.375, 0.245, 14.579], [7.303, 1.122, 11.097], [0.574, 3.837, 13.016], [9.086, 4.726, 14.55], [0.948, 3.581, 18.942], [5.374, 5.743, 13.259]]}, "structure_after_r2SCAN": {"cell_angstrom": [10.5, 10.5, 30.0], "elements": "O O O Si O O Si O O Si Si Si O O Si Si O Si O Si O Si Si Si O O Si O Si O O O Si Si O O Si O O Si O O Si O O O O O O O O O O Si O Si Si O O Si O O O O O O O O Si O O O O Hf Hf O O O O O O O O Hf Hf O O Hf O O O Hf O O O O Hf Hf O O O O Hf O Hf O O O Hf O Hf Hf O O O O O Hf Hf Hf O O O Hf Hf O O Hf O Hf O O O Hf O Hf O O O O Hf O Hf O O O Ba O O Th O O Ba Th Th O Ba Th O O O Ba O O", "tags": "01101111001111000100001000001101110101111011110100001100111001111000101021211221222121121211111111222211122221221211122112212211122222112112221111111111111111111111", "positions_angstrom": [[9.99, 1.163, 5.57], [0.109, -0.333, 16.603], [1.815, 0.502, 11.773], [6.334, 0.602, 7.36], [10.287, 8.384, 9.564], [6.863, 6.886, 14.93], [7.229, 2.738, 11.539], [9.958, 9.586, 12.146], [8.33, 4.993, 8.063], [7.31, 4.896, 9.327], [0.344, 1.644, 9.372], [4.44, 8.688, 10.08], [8.014, 9.023, 10.547], [0.313, 2.661, 10.584], [10.016, 8.405, 7.951], [2.273, 7.023, 7.18], [2.165, 5.665, 6.282], [7.721, 7.344, 11.281], [5.89, 4.426, 8.646], [10.462, 2.546, 6.359], [2.137, 4.033, 8.352], [7.879, 7.685, 6.137], [5.796, 5.635, 14.679], [8.198, 4.75, 6.446], [9.816, 9.944, 7.45], [5.176, 10.099, 6.808], [4.969, 8.501, 7.03], [7.59, 0.715, 6.342], [-0.1, 0.839, 15.452], [7.24, 6.343, 10.112], [8.616, 7.689, 7.574], [5.667, 3.136, 11.778], [1.802, 4.755, 12.387], [9.695, 9.49, 10.592], [2.608, 6.528, 8.705], [7.74, 3.706, 10.319], [9.007, 10.452, 6.125], [2.082, 5.932, 13.405], [1.591, 5.249, 10.823], [6.903, 10.327, 10.295], [3.847, 1.758, 10.597], [3.49, 7.952, 6.586], [5.032, 7.371, 12.633], [8.894, 6.989, 12.249], [9.783, 0.455, 9.922], [3.058, 3.616, 12.407], [8.546, 9.016, 5.373], [8.285, 2.854, 12.721], [6.987, 0.029, 8.725], [0.841, 7.789, 7.229], [8.214, 6.169, 5.603], [1.482, 3.083, 5.999], [4.253, 7.504, 11.182], [4.133, 3.24, 11.242], [6.249, 7.796, 6.292], [5.566, 3.624, 7.247], [2.547, 5.089, 9.534], [6.554, 7.917, 12.252], [1.791, 0.975, 9.14], [2.477, 4.132, 6.767], [10.492, 2.224, 7.942], [1.141, 0.966, 14.413], [5.514, 9.725, 10.739], [3.141, 9.603, 10.008], [4.557, 5.942, 15.689], [5.664, 2.043, 7.56], [4.088, 3.887, 6.619], [4.992, 8.235, 8.619], [2.684, 0.619, 10.443], [6.736, 4.058, 6.199], [3.91, 4.445, 10.159], [9.41, 3.754, 6.016], [2.919, 1.063, 22.241], [10.105, 1.022, 20.43], [1.506, 6.32, 22.726], [1.131, 6.255, 20.52], [1.163, 8.251, 18.658], [8.127, 2.821, 24.205], [8.129, 9.817, 24.206], [6.532, 6.361, 20.647], [0.391, 1.07, 22.44], [5.642, 4.572, 22.441], [0.07, 9.821, 24.252], [8.035, 6.231, 18.02], [9.423, 1.07, 23.833], [1.7, 6.208, 17.178], [7.202, 9.386, 16.062], [1.508, 9.82, 22.726], [0.789, 9.829, 20.695], [8.128, 6.322, 24.208], [6.09, 10.971, 18.556], [-0.307, 4.53, 20.334], [0.552, 1.348, 18.71], [3.392, 1.201, 19.404], [8.272, 1.253, 17.52], [5.86, 2.866, 20.465], [5.405, 7.921, 19.94], [9.555, 2.705, 17.789], [8.171, 8.064, 22.248], [2.877, 9.818, 24.199], [8.171, 1.065, 22.249], [0.069, 2.821, 24.253], [0.374, 7.726, 16.701], [5.893, 9.712, 20.741], [2.493, 6.586, 18.984], [5.643, 1.072, 22.44], [2.918, 4.567, 22.242], [0.39, 4.57, 22.438], [4.171, 8.07, 23.827], [9.176, 6.189, 19.693], [6.759, 9.821, 22.733], [1.506, 2.821, 22.725], [6.615, 7.968, 18.311], [5.317, 2.82, 24.254], [2.37, 8.567, 16.06], [8.295, 4.216, 17.535], [3.414, 4.466, 18.992], [4.17, 1.069, 23.826], [9.423, 4.569, 23.832], [2.221, 2.853, 18.928], [1.13, 2.849, 20.729], [0.392, 8.069, 22.439], [5.644, 8.072, 22.442], [5.246, 4.82, 20.041], [4.171, 4.57, 23.826], [5.318, 6.32, 24.254], [9.431, 6.278, 16.572], [7.745, 9.91, 17.961], [6.12, 5.216, 18.365], [6.758, 2.821, 22.732], [2.876, 2.818, 24.196], [2.878, 6.321, 24.197], [0.071, 6.319, 24.252], [9.423, 8.069, 23.832], [4.042, 6.464, 20.351], [-0.372, 8.28, 19.941], [2.92, 8.066, 22.241], [2.561, 2.24, 17.083], [8.89, 9.999, 19.827], [8.168, 4.568, 22.249], [6.758, 6.321, 22.734], [5.317, 9.822, 24.254], [5.176, 1.01, 20.183], [3.883, 8.139, 18.474], [4.491, 8.334, 13.789], [10.19, 8.047, 14.81], [2.405, 4.358, 15.512], [6.479, 4.216, 14.858], [9.192, 8.255, 18.066], [4.824, 8.254, 16.2], [4.283, 10.314, 16.399], [9.127, 2.821, 19.939], [6.073, 2.754, 16.922], [8.315, 8.802, 14.196], [10.476, 1.687, 12.587], [10.178, 2.402, 15.924], [1.83, 8.646, 13.359], [2.388, 10.421, 17.44], [9.188, 0.425, 14.428], [7.294, 1.122, 11.124], [0.587, 3.872, 13.031], [8.994, 4.961, 14.324], [0.535, 4.085, 18.555], [5.247, 5.844, 13.108]]}, "run_times": ["melt and quench of 2 cells with the learned potential PET-MAD, 64 runs (164 atoms): 2,105 to 6,146 s each on 4 vCPUs (AMD EPYC, Intel Xeon).", "r²SCAN relaxation, 128 runs (164 atoms): 163 to 2,644 s each on 16 vCPUs (AMD EPYC, Intel Xeon).", "HSE06 single point, 4 runs (164 atoms): 470 to 730 s each on 16 vCPUs (AMD EPYC, Intel Xeon)."]}